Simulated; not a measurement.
{"step": "RuCl2(CO)3* + H* → RuCl(CO)3* + HCl*", "covered_by": "H*, 10 in the cell, or 9.8 a nm²", "face": "Ru(0001)", "about": "Part of a network of reactions for the thermal atomic layer deposition of Ru on itself. The slab was cut from the crystal at rev-vdW-DF2's lattice (a = 2.711, c = 4.276 Å), and is 6.4 Å thick, with its lowest 50% of atoms held. In rev-vdW-DF2's tests of this slab with Cl, CO and an adatom, a finer k-mesh than the energies' moved an energy of adsorption by up to 0.01 eV (0.5%), a wider cell (where the site was the same) by 0.01 eV (0.6%), and more held layers by 0.07 eV (3.3%), where the percentages are of those energies' mean size.", "method": "Plane-wave PAW DFT in our DFT code. rev-vdW-DF2 made the structures and vibrations, from starts that learned potentials proposed, and r²SCAN+rVV10, optB88-vdW and RPBE are single points on those structures. optB88-vdW is close kin to rev-vdW-DF2, so their agreement shows little. RPBE has no dispersion, so it binds large fragments too weakly, to the slab and to each other. A star marks what is adsorbed. Energies are electronic, with no zero-point energy unless they say so. PET-MAD ran with D3 dispersion. The slab is Ru64, with its lowest 32 atoms held, in a cell of 1.02 nm² by 25 Å, with a dipole correction. Its k-mesh is 2×2 shifted for structures and 3×3 shifted for energies, which are extrapolated from a Gaussian smearing of 0.2 eV. Each energy had a search for lower electronic states. rev-vdW-DF2's also tested for a magnet, and the other methods have spin only where it found one. In a bond or a structure the slab's atoms are marked (s) and the layer's (l), and z is from the slab's highest atom under the layer alone. Atoms count as bonded within 1.22 times the sum of their covalent radii plus 0.1 Å, and hollows of different stacking aren't told apart. Wavenumbers are with the slab held still, so by the reduced mass the stretch of a bond to one of its atoms is too low, by up to about half where that atom is much the lighter. The layer is held still too, so the stretch of a heavy atom's bond to one of its light atoms can be several times too low. The layer's copies are spectators, and whatever the equation names is added to them. Every structure has that same count, which stay whole on the slab but are arranged anew, and its energy is taken against the layer alone, as its own search arranged it, which needn't be the lowest way. What is added can squeeze the spectators into the rest of a small cell, which can cost more than on a wide face at this coverage. Only a metal atom that is added, bare or in a complex, may bond to spectators, and not if one of its ligands is their like. Any other bond to one counts as another species, and so as another step. Whether such a layer would form, or last at a process's temperature, isn't tested here. Each reactant and product is at its lowest found, in a cell of its own with the whole layer. But RuCl2(CO)3* was sought by landing the free molecule, so a lower form may lie behind a barrier. A path may pass through such a form, and the values still count from the given one.", "the_layer_alone_in_rev-vdW-DF2": {"copies_by_their_bonds": {"H to 3 Ru": 10}}, "search": "The learned potential PET-MAD began 18 scans and 40 guesses with the bonds half made, tried tops in 32 further arrangements of the spectators, and refined the lowest. DFT tried 2 of its lowest paths, and a lower one may exist. Moves between sites, of the spectators too, are taken to be faster than the step.", "known_errors": ["Against 15 barriers of small molecules on Ru, Rh, Ir and NiAl, derived from measurements (three are those of functionals that match molecular beams, one of them RPBE), the mean absolute error was 0.41 eV (46% of the mean size) in rev-vdW-DF2, 0.50 (55%) in r²SCAN+rVV10, 0.35 (39%) in optB88-vdW and 0.16 (18%) in RPBE. On average rev-vdW-DF2 put the 7 from the gas 0.56 eV (77%) too low, the 5 splittings on the surface 0.29 eV (31%) too low and the 3 recombinations 0.28 eV (22%) too high. In rev-vdW-DF2, 29 differences between them of over 0.2 eV (0.87 on average) were 58% off, and 86% had the right sign. So rev-vdW-DF2 missed our pass mark (0.2 eV and 25%, with differences under 50% off and 85% right in sign). RPBE met it. Trends between faces are barely tested. No measured case had a halogen, a precursor or a large ligand, or was on Mo or a silicide.", "In all 26 whole reactions that were checked against tabulated enthalpies (of metal halides, carbonyls and RuO₄), all four methods put the way from the gaseous precursor to the film too far uphill, by a mean 1.6 to 1.9 eV a molecule (47% to 57% of the mean size). Their spread doesn't show this error, and how it's shared among the steps is unknown.", "That check is of clean faces. Among spectators only two values were checked, water's binding among O on Ru and CO's barrier to burning among O on Rh (with 0.44 of a layer, against the measured 0.5), and the mean absolute error was 0.18 eV (20% of the mean size) in rev-vdW-DF2, 0.33 (37%) in r²SCAN+rVV10, 0.18 (21%) in optB88-vdW and 0.27 (30%) in RPBE. These are too few for a pass.", "A lower arrangement may exist. A fragment that is no step's reactant has seldom had such a start.", "Of 161 random states and tops on covered faces, a search twice as long from another seed found one lower by over 0.1 eV for 29 (18%), by 1.12 eV at most, and only a higher one for 25. It found one for 1 of the 2 that had none.", "In 14 random cases with no spin in the narrower cells, VASP's r²SCAN+rVV10 gave the saddles' heights over their two ends within 0.008 eV of this program's on average (1.0% of their mean size), and 0.04 eV at worst."], "outcome": "The top is a saddle that was converged on DFT's forces, with a negative curvature along its mode. DFT relaxations from its two sides gave the structures before and after it. Those could stop at 0.05 eV/Å, so either may be a shelf and no true minimum. It's the highest point of a path of several stages, not all of which DFT followed.", "top_above_the_reactants_eV": {"covered": {"rev-vdW-DF2": 1.47, "r²SCAN+rVV10": 1.63, "optB88-vdW": 1.4, "RPBE": 1.23, "range": "0.40 eV, 28% of their mean size (0.23 eV without RPBE)"}}, "rates": {"about": "By transition-state theory, at kT/h over the highest in free energy of the top and the two sides, with no tunnelling, diffusion or count of equivalent paths. Where two fragments meet, a constant is per site, and is to be multiplied by both coverages. The adsorbate's atoms vibrate harmonically on a rigid slab, with imaginary modes and those under 50 cm⁻¹ raised to that, which understates the entropy of what is loosely bound. They leave out the layer's own vibrations and the entropy of its arrangements. The products apart have no energy here, so no rise to them is counted.", "°C": [200, 300, 400], "forward": {"rev-vdW-DF2_zero_point_change_to_the_top_eV": -0.07, "rev-vdW-DF2_prefactor_over_the_top_at_300_°C_per_s": "6.3e+12", "log10_rate_constant_per_s": {"rev-vdW-DF2": [-2.2, 0.5, 2.4], "r²SCAN+rVV10": [-3.9, -0.9, 1.2], "optB88-vdW": [-1.4, 1.1, 2.9], "RPBE": [0.4, 2.6, 4.2], "range": [4.3, 3.5, 3.0], "range_without_RPBE": [2.5, 2.0, 1.7]}}}, "in_rev-vdW-DF2": {"apart": {"RuCl2(CO)3*": "Ru to 2 Ru; C to 1 Ru; Cl to 2 Ru (×2)", "H*": "H to 3 Ru"}, "along_the_path": {"before": {"eV_against_the_top_on_the_structures_mesh": -0.53, "parting_Ru1–Cl9_Å": 2.4, "forming_Cl9–H10_Å": 2.89, "bonded": "Ru to 2 Ru; C to 1 Ru; Cl to 1 Ru; H to 3 Ru"}, "top": {"eV_against_the_top_on_the_structures_mesh": 0.0, "parting_Ru1–Cl9_Å": 2.62, "forming_Cl9–H10_Å": 1.47, "bonded": "Ru to 2 Ru; C to 1 Ru; Cl to 1 Ru"}, "after": {"eV_against_the_top_on_the_structures_mesh": 0.0, "parting_Ru1–Cl9_Å": 2.65, "forming_Cl9–H10_Å": 1.43, "bonded": "Ru to 2 Ru; C to 1 Ru; Cl to 1 Ru"}}, "at_the_top": {"bonds_to_the_slab_Å": {"Ru1–Ru(s)": [2.87, 3.04], "C2–Ru(s)": [2.02], "Cl8–Ru(s)": [2.38]}, "own_bonds_Å": {"Ru1–C2": 2.0, "C2–O3": 1.21, "Ru1–C4": 1.87, "C4–O5": 1.16, "Ru1–C6": 1.89, "C6–O7": 1.15, "Ru1–Cl8": 2.49, "Ru1–Cl9": 2.62, "Cl9–H10": 1.47}, "bader_charge_e": -0.55, "bader_charges_e": {"Ru1": 0.78, "C2": 0.65, "O3": -1.1, "C4": 0.94, "O5": -1.1, "C6": 0.99, "O7": -1.08, "Cl8": -0.46, "Cl9": -0.36}, "work_function_eV": {"the_layer_alone": 5.28, "with_it": 5.48}, "wavenumbers_cm-1": "76i 32 44 48 60 73 84 100 119 126 128 162 214 229 252 392 399 413 422 430 457 466 492 533 557 606 839 1598 1972 2037", "to_the_nearest_spectators_Å": ["O3–H(l) 2.51", "H10–H(l) 2.52", "O3–H(l) 2.76"]}}, "notes": ["The clean face's top is no saddle."], "doubts": ["Some of these results are doubtful; see the notes after them."], "notes_on_the_results": {"doubts": ["In rev-vdW-DF2 1 of 5 starts of RuCl2(CO)3* on the clean face didn't stay as they were. The lowest of those became RuCl(CO)3* + Cl*, 0.22 eV below the given state, which may be short-lived.", "On PET-MAD 61 of 112 starts of RuCl2(CO)3* on the clean face broke up, so it may split as it lands. Its state is only the lowest that stayed whole.", "Past the top the new bond has formed, but the products are still joined. DFT didn't follow the rest of the way, so the barrier may be too low."]}, "run_times": ["a search for a fragment's layers with the learned potential PET-MAD (88 atoms): 776 s on 16 vCPUs (AMD EPYC).", "anneals by molecular dynamics, and relaxations with a learned potential, and not DFT (74 atoms): 102 s on one shared H100.", "relaxations with a learned potential, and not DFT (74 atoms): 1 s on one shared H100.", "rev-vdW-DF2 relaxation of a slab in our DFT code, 4 runs (74 atoms): 25 to 38 s each on 16 vCPUs (AMD EPYC).", "rev-vdW-DF2 single point on a slab in our DFT code, with a search for lower electronic states, 4 runs (74 to 84 atoms): 26 to 1,067 s each on 16 vCPUs (AMD EPYC, Intel Xeon).", "a search for a fragment's poses with the learned potential PET-MAD (73 atoms): 841 s on 16 vCPUs (AMD EPYC).", "a search for a step's saddles with the learned potential PET-MAD, 2 runs (74 to 84 atoms): 2,209 to 2,990 s each on 16 vCPUs (AMD EPYC).", "a search for a fragment's poses among spectators with the learned potential PET-MAD (83 atoms): 765 s on 16 vCPUs (AMD EPYC).", "rev-vdW-DF2 search for a saddle and its ends in our DFT code, with the learned potential PET-MAD choosing the steps (84 atoms): 676 s on 16 vCPUs (AMD EPYC).", "r²SCAN+rVV10 single point on a slab in our DFT code, with a search for lower electronic states, 2 runs (74 to 84 atoms): 211 to 224 s each on 16 vCPUs (AMD EPYC, Intel Xeon).", "optB88-vdW single point on a slab in our DFT code, with a search for lower electronic states, 2 runs (74 to 84 atoms): 52 to 56 s each on 16 vCPUs (AMD EPYC).", "RPBE single point on a slab in our DFT code, with a search for lower electronic states, 2 runs (74 to 84 atoms): 45 to 53 s each on 16 vCPUs (AMD EPYC).", "rev-vdW-DF2 force constants of an adsorbate by finite differences in our DFT code, 2 runs (84 atoms): 466 to 1,507 s each on 16 vCPUs (AMD EPYC, Intel Xeon)."]}